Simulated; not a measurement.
{"material": "rock-salt MgO with 3 Be for Mg in 16 formula units, in the lowest arrangement found, stress-free", "wanted": "its energy against competing phases", "series": ["rock-salt MgO with n times 1 Be for Mg, in the lowest arrangement found, stress-free: the share changes"], "method": "Plane-wave PAW DFT in VASP 6.6.1 (a patched build, r10), at 0 K and without spin, in a neutral periodic cell, Mg₁₃Be₃O₁₆. It has a cutoff of 600 eV, mostly the GW potentials, a correction for Pulay stress, and 16 k-points, moved a quarter of a step off Γ. The learned potential PET-MAD relaxed all 5 distinct arrangements of the added and missing atoms. It then searched for distortions from 222 shaken starts, and PBEsol relaxed its lowest 6 minima and went on from the lowest. As each Be can leave its site in many ways, the stress-free cell at first had three searches, of which a later one replaced the first only if PBEsol put it 3 meV per formula unit lower. Each functional relaxed the atoms and the lattice itself, and went on downhill wherever a vibration at Γ was unstable, alone or with a strain, whose stiffness was taken from the learned potential. So only distortions with this cell's period were tried. PBEsol then relaxed the cell again from the lowest minimum of at least eight more searches, each four times as long as the first and from another seed. None ended in another form of this phase that was clearly lower. Lower forms may remain. Each other phase has its own search and relaxations, in a cell and on a k-mesh of its own. The wurtzite cell had no test of its vibrations in DFT. The wurtzite's search gave more than one form that PBEsol put within 20 meV per formula unit of its lowest, or within 5 meV for each 1% less volume, so r²SCAN+rVV10 and the LDA relaxed each of them. HSE06's energies are for the r²SCAN+rVV10 structures, as PBEsol's on a fine k-mesh plus the hybrid's change from it on a coarse one.", "definitions": "A formula unit is that of the undoped host, MgO, with its share of any added or missing atoms. Energies have no zero-point or thermal part, and no surfaces. A cell's framework is the bonds of the cations on Mg's sites, up to 1.3 times each one's mean length. The cell counts as its phase while it keeps most of the ideal framework's bonds, gains few others, and keeps roughly its shape, so it may be tilted, distorted, or rebuilt around a dopant. Coordinations are Hoppe's effective ones. Wurtzite includes its flattened form, in which each atom has five bonds. Other compounds of these elements, which weren't tried, may lie lower.", "known_errors": ["Against measurements, where the first method is judged by marks that were set beforehand.", "Whether (Be,Mg)O films grow as rock salt or as wurtzite, in r²SCAN+rVV10, PBEsol, the LDA and HSE06: it's right in 2, 2, 2 and 2 of 2 (mark 100%). That passes.", "No energy of splitting has a check against measurements.", "In four cases, finer k-meshes moved these energies by up to 1.5 meV per formula unit (6% of that difference), and HSE06's by up to 4 meV (1% of that one).", "A doped cell is one arrangement, and not an average over them. So the arrangement, and the cell's shape, can decide the sign of a change, and of a trend with the share.", "The learned potential slightly favours polar forms. Of the first 135 cells that were searched again from another seed, two ended lower, by 1 and 4 meV per formula unit. "], "a_formula_unit_could_split_into": {"rock-salt MgO": 0.812, "wurtzite BeO": 0.188}, "the wurtzite phase's energy over the rock-salt one's, in meV per formula unit": {"r²SCAN+rVV10": 46.6, "PBEsol": 29.4, "LDA": 48.0, "HSE06": 10.1, "methods_agree_on_the_sign": "yes"}, "its energy over the compounds into which it could split, in meV per formula unit": {"r²SCAN+rVV10": 231.2, "PBEsol": 222.5, "LDA": 234.5, "HSE06": 225.6, "methods_agree_on_the_sign": "yes"}, "changes": {"from": "rock-salt MgO, stress-free", "the wurtzite phase's energy over the rock-salt one's, in meV per formula unit": {"r²SCAN+rVV10": -108.7, "PBEsol": -103.4, "LDA": -114.3, "HSE06": -92.6, "methods_agree_on_the_sign": "yes"}}, "each_phase_in_r²SCAN+rVV10": {"rock-salt": {"space_group": "Cm", "a_b_c_A": [4.171, 4.167, 4.171], "volume_per_formula_unit_A3": 18.12, "mean_bond_A_and_coordination": {"Mg": [2.085, 5.9], "Be": [1.592, 3.0]}, "framework's_bonds": {"ideal": 96, "lost": 9, "new": 0}, "largest_shift_from_an_ideal_site_A": 0.7, "HSE06_gap_eV": 6.36}, "wurtzite": {"space_group": "Pm", "a_b_c_A": [3.348, 3.306, 4.256], "volume_per_formula_unit_A3": 20.31, "mean_bond_A_and_coordination": {"Mg": [2.016, 4.7], "Be": [1.684, 3.7]}, "framework's_bonds": {"ideal": 64, "lost": 0, "new": 13}, "largest_shift_from_an_ideal_site_A": 0.46, "HSE06_gap_eV": 5.14}, "rock-salt MgO": {"space_group": "Fm-3m", "a_b_c_A": [4.187, 4.187, 4.187], "volume_per_formula_unit_A3": 18.35, "mean_bond_A_and_coordination": {"Mg": [2.093, 6.0]}, "framework's_bonds": {"ideal": 48, "lost": 0, "new": 0}, "largest_shift_from_an_ideal_site_A": 0.0, "HSE06_gap_eV": 6.66}, "wurtzite BeO": {"space_group": "P6_3mc", "a_b_c_A": [2.691, 2.691, 4.37], "volume_per_formula_unit_A3": 13.7, "mean_bond_A_and_coordination": {"Be": [1.645, 4.0]}, "framework's_bonds": {"ideal": 16, "lost": 0, "new": 0}, "largest_shift_from_an_ideal_site_A": 0.03, "HSE06_gap_eV": 9.6}}, "run_times": ["a search with the learned potential PET-MAD, 5 runs (8 to 32 atoms): 26 to 211 s each on 16 vCPUs (AMD EPYC, Intel Xeon).", "a search with the learned potential PET-MAD, 18 runs (32 atoms): 127 to 285 s each on 32 vCPUs (AMD EPYC, Intel Xeon).", "PBEsol relaxation in VASP, 18 runs (32 atoms): 23 to 122 s each on 32 vCPUs (AMD EPYC, Intel Xeon).", "PBEsol forces on displaced atoms in VASP, 8 runs (32 atoms): 311 to 780 s each on 32 vCPUs (AMD EPYC).", "r²SCAN+rVV10 relaxation in VASP, 3 runs (32 atoms): 163 to 540 s each on 32 vCPUs (AMD EPYC).", "PBEsol permittivity and Born charges by perturbation theory in VASP, 2 runs (32 atoms): 247 to 515 s each on 32 vCPUs (AMD EPYC).", "r²SCAN+rVV10 forces on displaced atoms in VASP, 11 runs (32 atoms): 214 to 470 s each on 32 vCPUs (AMD EPYC, Intel Xeon).", "LDA relaxation in VASP, 3 runs (32 atoms): 46 to 224 s each on 32 vCPUs (AMD EPYC, Intel Xeon).", "LDA forces on displaced atoms in VASP, 4 runs (32 atoms): 68 to 396 s each on 32 vCPUs (AMD EPYC).", "r²SCAN+rVV10 relaxation under constant forces in VASP, 2 runs (32 atoms): 337 to 493 s each on 32 vCPUs (AMD EPYC).", "PBEsol relaxation under constant forces in VASP, 2 runs (32 atoms): 65 to 106 s each on 32 vCPUs (AMD EPYC, Intel Xeon).", "LDA permittivity and Born charges by perturbation theory in VASP (32 atoms): 167 s on 32 vCPUs (Intel Xeon).", "LDA relaxation under constant forces in VASP, 2 runs (32 atoms): 74 to 121 s each on 32 vCPUs (AMD EPYC).", "r²SCAN+rVV10 levels on a fine mesh in VASP (32 atoms): 193 s on 32 vCPUs (AMD EPYC).", "PBEsol levels on a fine mesh in VASP, 3 runs (32 atoms): 59 to 167 s each on 32 vCPUs (AMD EPYC, Intel Xeon).", "LDA levels on a fine mesh in VASP (32 atoms): 79 s on 32 vCPUs (AMD EPYC).", "HSE06 single point in VASP, 4 runs (8 to 32 atoms): 30 to 393 s each on 32 vCPUs (AMD EPYC, Intel Xeon).", "dielectric-dependent hybrid single point in VASP (32 atoms): 765 s on 32 vCPUs (AMD EPYC).", "PBEsol relaxation in VASP, 4 runs (8 to 16 atoms): 9 to 29 s each on 16 vCPUs (AMD EPYC, Intel Xeon).", "PBEsol forces on displaced atoms in VASP (16 atoms): 86 s on 16 vCPUs (AMD EPYC).", "r²SCAN+rVV10 relaxation in VASP, 2 runs (8 to 16 atoms): 57 to 439 s each on 16 vCPUs (AMD EPYC, Intel Xeon).", "PBEsol permittivity and Born charges by perturbation theory in VASP (16 atoms): 111 s on 16 vCPUs (Intel Xeon).", "r²SCAN+rVV10 forces on displaced atoms in VASP (16 atoms): 383 s on 16 vCPUs (AMD EPYC).", "LDA relaxation in VASP, 2 runs (8 to 16 atoms): 5 to 36 s each on 16 vCPUs (Intel Xeon).", "LDA forces on displaced atoms in VASP (16 atoms): 42 s on 16 vCPUs (AMD EPYC).", "PBEsol levels on a fine mesh in VASP, 2 runs (8 to 16 atoms): 25 to 38 s each on 16 vCPUs (AMD EPYC, Intel Xeon)."]}